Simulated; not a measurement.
{"formula": "Cu2AgZn", "space_group": "Cmcm", "property": "orbital make-up of the electronic states", "method": {"name": "r²SCAN, with Löwdin's projections of the states", "program": "our DFT code", "known_error": "In our tests on 61 crystals, our DFT code and VASP agreed within 0.05 eV on a centre and 1 point on a share nine times in ten, but another choice of orbitals often changes a share by 10 to 60% of itself, and typically moves a centre by 0.1 eV, or by 0.3 for an early metal's d and 0.7 for a metal's p."}, "notes": ["Our DFT code projects the states on free atoms' orbitals, made orthogonal by Löwdin's method, and our own script averages over energy, so counts and shares are approximate.", "A shell's centre is the mean energy of the middle 80% of its filled states, over all its element's atoms, and its marks are the means around their 10% and 90% points. Its count includes its share of the bonds, so a formally empty shell has one too.", "In our tests against measurement (in arXiv:1505.05245 and arXiv:2007.11150), r²SCAN put the d states of Zn and Cd 1.6 to 3.2 eV too high.", "Energies are from the Fermi level, and states are counted down to −12 eV, or −17 for Zn 3d. A shell may have gaps between its marks, so its centre is a mean and needn't be a level. Weight in a distant band can pull a mark far out, and the centre too.", "Densities of states are of both spins, and are converged to about 5%, except beside narrow peaks and in dips. Those at the Fermi level are averaged over about 0.1 eV, so beside a steep edge they take in its tail."], "caution": "Some of these results are doubtful; see the notes after them.", "values": {"filled_shells": {"Cu 3d": {"electrons_per_atom": 9.8, "centre_eV": -2.96, "lower_mark_eV": -4.3, "upper_mark_eV": -2.2}, "Ag 4d": {"electrons_per_atom": 9.8, "centre_eV": -5.47, "lower_mark_eV": -6.7, "upper_mark_eV": -3.5}, "Zn 3d": {"electrons_per_atom": 10.0, "centre_eV": -7.71, "lower_mark_eV": -7.9, "upper_mark_eV": -6.9}}, "states_at_the_fermi_level_per_eV_per_atom": 0.25, "mean_states_per_eV_per_atom_in_ranges_from_the_fermi_level": {"−1.5 to 0 eV": 0.29, "−0.3 to 0 eV": 0.27, "0 to 0.3 eV": 0.25, "0 to 1.5 eV": 0.26}, "shares_at_the_fermi_level_percent": {"Cu 3d": 15, "Ag 4d": 4, "Zn 3d": 1, "the rest": 80}, "states_at_the_fermi_level_per_eV_per_atom_of_its_element": {"Cu 3d": 0.076, "Ag 4d": 0.043, "Zn 3d": 0.005}}, "structure": {"cell": {"a": 5.327, "b": 9.338, "c": 4.317}, "sites": [["Cu", "8g", 0.2448, 0.0783, 0.25], ["Ag", "4c", 0, 0.3311, 0.25], ["Zn", "4c", 0, 0.8413, 0.25]], "relaxed_in": "r²SCAN", "starting_structure": "a calculated one from the Open Quantum Materials Database"}, "ground_state": {"method": "r²SCAN", "program": "our DFT code", "energy_above_hull_meV_per_atom": 73, "magnetic_order": "none"}, "notes_on_the_results": {"notes": ["Within 1.5 eV of the Fermi level the density of states, per eV and atom and averaged over about 0.1 eV, is highest (0.36) at −0.75 eV. Within 1.5 eV of the Fermi level it is lowest (0.24) at −1.05 eV.", "The rest of the states lies in shells that aren't named, such as most elements' outer s, or in no orbital, as between the atoms. At the Fermi level it is so large that the named shells are a poor description. Most metals' empty p shells aren't projected on, so their neighbours' counts and shares take in part of that weight."]}, "run_times": {"this_property": ["Our DFT code, r²SCAN single point with density of states (8 atoms, 8×8×8 k-mesh, 2,940-point k-mesh for the density of states): 28 s on 16 vCPUs (Intel Xeon)."]}}